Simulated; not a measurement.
{"material": "amorphous SiO₂/largely crystalline HfO₂ with an oxide layer of 50% Ga and 50% Sn, at 3.6×10¹⁴ cations/cm²", "family": "thinner and thicker dipole layers between amorphous silica and largely crystalline hafnia", "design": {"dopant": "Sn", "codopant": "Ga", "share": 50, "cations": 4}, "added_cations_1e14_per_cm2": {"Ga": 1.81, "Sn": 1.81}, "method": "Learned potentials made this structure. NEP89 quenched the two films, and PET-MAD relaxed them, and then, with every mass set to 25 u, melted the middle of the stack at 5000 K, held it at 3200 K for 4.5 ps, cooled it to 1400 K in 9 ps and then to 100 K, and relaxed it. r²SCAN at 500 eV (PAW, Γ point, dipole correction) then relaxed it for up to 12 steps, towards 0.12 eV/Å. Atoms tagged 0 stayed where the potentials put them, and those tagged 2 moved as one body. The undoped stacks' and crystalline oxides' values were calculated beforehand in the DFT code, with the same PAW files. A threshold shift is the vacuum step of a blank, which is the same stack with a layer of HfO₂, less this stack's. The blank's layer has as many cations as this one. What HSE06 adds to the blank is taken from a blank with eight. No cell was tested for whether bonds still join the silica to the hafnia.", "check_against_measurements": "At this dose the method failed its check. With La, Al and Y, mean shifts from the blank were 0.165 V off, where predicting no shift gives 0.166, though the three came out in the measured order. From the stack with no layer, which wasn't the check's zero, they were 0.05 V off. The measured values were interpolated or scaled from other doses, and the other elements and quantities are unchecked at this one. No measured shift was compared for Ga. No measured shift was compared for Sn.", "limits": "There is no silicon channel, gate metal or fixed charge, and the layer was put at the interface by hand. The potentials have no explicit long-range electrostatics. PET-MAD's energies favour large dipoles more than r²SCAN's do, so it probably exaggerates differences between layers. The slab's free faces can set its gap. The melt's height is fixed by an assumed volume for each oxide, which the added thickness mostly repeats.", "note": "This is one small glass. Its step scatters from glass to glass by 0.6 to 1.2 V, depending on the layer, so only the mean of many is a prediction. A state's shares are as the DFT code divides it among the atoms, and another division would give other shares.", "zero_of_the_shifts": "The blank only adds HfO₂ to HfO₂, which should shift nothing, yet its vacuum step lies 0.21 ± 0.05 V from that of the stack with no layer, for an unknown cause. So the zero of these shifts is unsure by about that much, and those from the blank were mostly more negative than the measured ones.", "threshold_shift_of_all_cells_V": {"mean": 0.028, "standard_error": 0.079, "cells": 119, "mean_from_the_stack_with_no_layer": 0.277}, "left_out_of_the_mean_because": "the gap was under 0.2 eV", "r2SCAN": {"vacuum_step_hafnia_less_silica_eV": -3.385, "slab_gap_eV": 0.099, "highest_filled_state_shares": {"O": 0.93, "Si": 0.06, "Hf": 0.0, "Ga": 0.0, "Sn": 0.01}, "lowest_empty_state_shares": {"O": 0.62, "Si": 0.03, "Hf": 0.07, "Ga": 0.04, "Sn": 0.23}, "threshold_shift_V": 2.699, "largest_force_left_eV_per_angstrom": 0.095, "dopants": {"Ga": {"effective_coordination_number": 4.19, "oxygen_bond_angstrom": 1.892, "share_of_its_oxygens_on_Si": 0.22, "share_of_its_oxygens_on_Hf": 0.89}, "Sn": {"effective_coordination_number": 4.0, "oxygen_bond_angstrom": 1.967, "share_of_its_oxygens_on_Si": 0.62, "share_of_its_oxygens_on_Hf": 0.5}}, "Si_O_Si_bridges": 41, "oxygens_on_one_Si": 14, "O_O_bonds": 0}, "structure_from_the_learned_potentials": {"cell_angstrom": [10.5, 10.5, 28.0], "elements": "O O O Si O Si Si Si O O O O O O Si O Si Si O O O O O O Si O Si O O Si Si Si O Si O O O Si Si O O O O O O O O Si O O O Si O Si O O O O O O Si O Si O Si O Si O Si O Si O O O O O O O Hf O O O O O O Hf Hf Hf O Hf O Hf O O Hf O O O O O O O O O O Hf O O Hf O O O O Hf O Hf Hf O O O O Hf O Hf O O Hf O O O Hf Hf O O Hf Hf Hf Hf O Hf Hf O O Hf Ga Sn O O O Sn O O O Ga O", "tags": "10100011111111100111100011000101010111110011101110101110000000100111000011211211212212221111122212121121122211221111222221211221111121222221222111111111111", "positions_angstrom": [[4.943, 6.716, 13.15], [4.009, 0.845, 5.895], [1.516, 2.942, 12.475], [4.506, 9.771, 6.01], [3.148, 3.468, 6.363], [2.521, 4.906, 6.959], [3.334, 4.879, 9.882], [9.062, 2.98, 9.39], [3.395, 2.087, 14.173], [0.856, 8.067, 10.362], [0.922, 0.615, 15.362], [6.781, 0.483, 12.448], [1.82, 4.47, 10.339], [7.127, 7.973, 12.222], [7.463, 0.628, 13.926], [4.399, 2.02, 8.255], [7.486, 9.611, 6.202], [3.982, 2.096, 9.853], [8.539, 9.973, 14.269], [2.382, 1.916, 10.17], [4.901, 9.278, 12.31], [7.993, 0.663, 6.06], [10.472, 0.589, 6.445], [8.596, 8.468, 5.787], [5.753, 8.124, 13.09], [4.708, 1.192, 10.976], [9.773, 7.464, 6.343], [3.448, 8.718, 5.299], [9.188, 4.302, 8.473], [2.581, 3.372, 13.626], [3.411, 1.947, 6.958], [9.054, 6.034, 15.727], [0.634, 7.739, 5.454], [1.36, 2.986, 10.845], [2.069, 1.305, 7.616], [7.485, 2.482, 17.149], [1.646, 6.927, 12.776], [5.63, 10.428, 11.392], [0.615, 7.905, 11.969], [7.774, 3.358, 10.333], [2.666, 6.396, 6.251], [0.243, 10.16, 8.84], [8.822, 8.555, 10.079], [4.323, 3.632, 10.219], [8.511, 4.569, 12.576], [9.349, 5.873, 6.27], [6.059, 9.859, 9.958], [4.643, 5.443, 12.214], [0.622, 9.346, 12.73], [8.902, 1.745, 8.339], [8.283, 2.026, 13.973], [9.834, 4.478, 6.984], [3.956, 6.003, 10.862], [7.548, 4.674, 11.26], [10.338, 2.722, 10.369], [1.863, 9.152, 7.139], [10.144, 7.732, 7.92], [6.03, 9.548, 5.429], [9.42, 3.087, 6.179], [0.948, 4.583, 7.133], [9.185, 1.55, 6.738], [3.348, 5.159, 8.316], [8.316, 7.503, 11.224], [7.209, 9.273, 7.764], [2.166, 7.961, 6.025], [6.072, 4.634, 12.016], [10.257, 8.646, 9.272], [7.864, 6.081, 10.553], [1.078, 0.036, 7.5], [4.611, 9.432, 7.608], [5.838, 8.989, 8.562], [5.655, 7.423, 8.951], [0.851, 8.016, 15.445], [5.426, 6.18, 17.016], [1.735, 4.328, 22.649], [5.041, 7.773, 19.155], [2.769, 4.514, 18.687], [4.174, 0.819, 22.699], [0.982, 1.036, 17.28], [7.876, 4.489, 18.505], [1.77, 2.582, 20.692], [7.966, 0.768, 18.87], [1.734, 0.828, 22.645], [6.986, 7.823, 22.649], [10.228, 2.719, 17.139], [5.611, 4.322, 21.175], [0.363, 4.325, 21.173], [8.279, 6.072, 22.273], [10.451, 4.361, 19.108], [8.943, 2.593, 18.677], [4.916, 2.398, 16.991], [3.908, 6.242, 18.402], [10.089, 5.699, 14.559], [4.176, 4.321, 22.699], [5.611, 0.821, 21.176], [9.424, 0.824, 22.701], [2.018, 6.11, 16.745], [1.772, 9.573, 20.691], [9.907, 5.893, 17.123], [9.427, 4.323, 22.699], [0.052, 9.562, 17.334], [10.446, 7.69, 19.035], [9.742, 2.576, 20.883], [5.824, 3.743, 15.016], [7.95, 4.821, 15.745], [8.278, 9.571, 22.274], [9.748, 9.576, 20.885], [4.494, 2.571, 20.886], [9.001, 9.499, 18.608], [2.251, 2.676, 17.185], [7.021, 6.074, 20.69], [9.746, 6.074, 20.88], [6.245, 0.834, 15.097], [6.328, 4.161, 17.161], [7.876, 7.706, 18.418], [1.455, 6.202, 14.58], [8.276, 2.573, 22.276], [4.496, 9.57, 20.883], [7.022, 9.568, 20.692], [6.986, 4.325, 22.646], [1.736, 7.822, 22.643], [6.474, 0.743, 17.423], [1.772, 6.07, 20.687], [1.14, 4.34, 17.425], [5.139, 9.579, 17.16], [4.496, 6.071, 20.883], [0.36, 0.827, 21.176], [10.414, 0.956, 19.065], [2.732, 8.027, 18.176], [5.203, 4.208, 18.896], [3.956, 9.548, 18.76], [3.678, 2.573, 18.645], [9.428, 7.821, 22.696], [5.188, 0.875, 19.083], [0.363, 7.822, 21.171], [5.614, 7.82, 21.176], [3.027, 6.07, 22.271], [3.026, 2.573, 22.274], [4.176, 7.82, 22.7], [8.923, 6.128, 18.948], [3.027, 9.57, 22.273], [7.02, 2.572, 20.693], [6.983, 0.822, 22.646], [6.543, 8.077, 16.508], [4.895, 2.133, 15.088], [7.558, 3.807, 14.057], [5.971, 8.441, 14.664], [7.718, 9.722, 16.967], [1.858, 4.219, 14.832], [10.471, 9.652, 14.551], [3.625, 4.482, 13.019], [2.712, 0.605, 18.382], [8.24, 7.381, 15.67], [1.032, 7.866, 17.385], [9.625, 7.263, 12.158]]}, "structure_after_r2SCAN": {"cell_angstrom": [10.5, 10.5, 28.0], "elements": "O O O Si O Si Si Si O O O O O O Si O Si Si O O O O O O Si O Si O O Si Si Si O Si O O O Si Si O O O O O O O O Si O O O Si O Si O O O O O O Si O Si O Si O Si O Si O Si O O O O O O O Hf O O O O O O Hf Hf Hf O Hf O Hf O O Hf O O O O O O O O O O Hf O O Hf O O O O Hf O Hf Hf O O O O Hf O Hf O O Hf O O O Hf Hf O O Hf Hf Hf Hf O Hf Hf O O Hf Ga Sn O O O Sn O O O Ga O", "tags": "10100011111111100111100011000101010111110011101110101110000000100111000011211211212212221111122212121121122211221111222221211221111121222221222111111111111", "positions_angstrom": [[4.854, 6.888, 13.056], [4.009, 0.845, 5.895], [1.586, 2.975, 12.427], [4.506, 9.771, 6.01], [3.148, 3.468, 6.363], [2.521, 4.906, 6.959], [3.264, 4.906, 9.866], [9.03, 2.982, 9.379], [3.683, 2.184, 13.926], [0.888, 8.026, 10.212], [1.325, 0.571, 15.017], [7.032, 0.564, 12.228], [1.746, 4.475, 10.286], [7.145, 7.946, 12.088], [7.801, 0.608, 13.656], [4.399, 2.02, 8.255], [7.486, 9.611, 6.202], [3.978, 2.122, 9.846], [8.801, 9.912, 14.042], [2.375, 1.911, 10.155], [5.046, 9.466, 12.346], [7.993, 0.663, 6.06], [10.472, 0.589, 6.445], [8.596, 8.468, 5.787], [5.828, 8.193, 12.977], [4.773, 1.294, 10.988], [9.773, 7.464, 6.343], [3.448, 8.718, 5.299], [9.188, 4.302, 8.473], [2.669, 3.366, 13.55], [3.411, 1.947, 6.958], [9.467, 6.044, 15.379], [0.634, 7.739, 5.454], [1.334, 2.984, 10.794], [2.069, 1.305, 7.616], [7.866, 2.475, 16.808], [1.761, 6.9, 12.484], [5.741, 10.539, 11.312], [0.658, 7.869, 11.798], [7.696, 3.374, 10.267], [2.666, 6.396, 6.251], [0.243, 10.16, 8.84], [8.841, 8.637, 10.042], [4.24, 3.666, 10.263], [8.544, 4.697, 12.345], [9.349, 5.873, 6.27], [6.083, 9.956, 9.892], [4.615, 5.593, 12.126], [0.754, 9.307, 12.55], [8.902, 1.745, 8.339], [8.738, 1.942, 13.735], [9.834, 4.478, 6.984], [3.83, 6.067, 10.818], [7.48, 4.76, 11.095], [10.29, 2.715, 10.398], [1.863, 9.152, 7.139], [10.144, 7.732, 7.92], [6.03, 9.548, 5.429], [9.42, 3.087, 6.179], [0.948, 4.583, 7.133], [9.185, 1.55, 6.738], [3.348, 5.159, 8.316], [8.346, 7.51, 11.095], [7.209, 9.273, 7.764], [2.166, 7.961, 6.025], [6.021, 4.817, 11.861], [10.255, 8.664, 9.222], [7.895, 6.125, 10.369], [1.078, 0.036, 7.5], [4.611, 9.432, 7.608], [5.838, 8.989, 8.562], [5.655, 7.423, 8.951], [1.327, 7.947, 15.14], [5.788, 6.112, 16.69], [2.098, 4.294, 22.282], [5.386, 7.735, 18.762], [3.164, 4.466, 18.349], [4.537, 0.785, 22.332], [1.369, 1.002, 16.92], [8.27, 4.481, 18.172], [2.134, 2.547, 20.325], [8.333, 0.778, 18.536], [2.097, 0.794, 22.278], [7.35, 7.788, 22.282], [10.612, 2.653, 16.79], [5.975, 4.288, 20.808], [0.727, 4.29, 20.806], [8.643, 6.037, 21.906], [10.833, 4.323, 18.737], [9.32, 2.589, 18.3], [5.276, 2.383, 16.664], [4.178, 6.224, 17.962], [10.498, 5.742, 14.216], [4.54, 4.287, 22.332], [5.975, 0.786, 20.809], [9.788, 0.79, 22.334], [2.582, 6.05, 16.445], [2.136, 9.538, 20.324], [10.38, 5.934, 16.765], [9.791, 4.289, 22.332], [0.302, 9.527, 16.847], [10.854, 7.708, 18.683], [10.106, 2.542, 20.516], [6.204, 3.742, 14.722], [8.395, 4.8, 15.488], [8.641, 9.537, 21.908], [10.111, 9.542, 20.518], [4.858, 2.537, 20.519], [9.35, 9.514, 18.267], [2.642, 2.611, 16.878], [7.385, 6.039, 20.323], [10.109, 6.039, 20.513], [6.587, 0.863, 14.823], [6.69, 4.155, 16.849], [8.276, 7.681, 18.153], [1.918, 6.162, 14.236], [8.64, 2.539, 21.909], [4.86, 9.536, 20.516], [7.386, 9.533, 20.325], [7.35, 4.291, 22.279], [2.099, 7.788, 22.276], [6.831, 0.741, 17.077], [2.136, 6.036, 20.32], [1.57, 4.288, 17.003], [5.5, 9.588, 16.837], [4.86, 6.036, 20.516], [0.724, 0.792, 20.809], [10.787, 0.843, 18.7], [3.056, 8.053, 17.814], [5.608, 4.117, 18.586], [4.321, 9.524, 18.405], [4.064, 2.536, 18.322], [9.791, 7.787, 22.328], [5.553, 0.856, 18.744], [0.727, 7.788, 20.804], [5.978, 7.786, 20.809], [3.391, 6.036, 21.904], [3.39, 2.538, 21.907], [4.54, 7.786, 22.332], [9.355, 6.093, 18.567], [3.391, 9.535, 21.906], [7.383, 2.537, 20.326], [7.347, 0.787, 22.279], [6.885, 8.022, 16.3], [5.231, 2.161, 14.766], [8.002, 3.707, 13.866], [6.206, 8.392, 14.534], [8.05, 9.691, 16.688], [1.915, 4.091, 14.821], [10.736, 9.586, 14.398], [3.531, 4.755, 13.111], [3.073, 0.559, 18.046], [8.599, 7.363, 15.425], [1.375, 7.852, 17.026], [9.66, 7.263, 12.034]]}, "run_times": ["melt and quench of 2 cells with the learned potential PET-MAD, 64 runs (155 atoms): 1,915 to 4,981 s each on 4 vCPUs (AMD EPYC, Intel Xeon).", "r²SCAN relaxation, 128 runs (155 atoms): 108 to 999 s each on 16 vCPUs (AMD EPYC, Intel Xeon).", "HSE06 single point, 4 runs (155 atoms): 549 to 798 s each on 16 vCPUs (AMD EPYC, Intel Xeon)."]}